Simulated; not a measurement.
{"formula": "MnNi14As", "space_group": "P4/mmm", "property": "Bader charges", "method": {"name": "r²SCAN, with Bader's analysis of the density", "program": "our DFT code", "known_error": "In our tests on over 100 crystals, our DFT code's and VASP's mean charges of an element differed by 0.01 e in the median, and by about 0.3 e at most, in perchlorates, where our DFT code's match a calculation with all the electrons."}, "notes": ["Sites are numbered by element in the order of the structure's list, and are given only where an element's atoms differ by 0.05 e or more.", "A Bader charge is not an oxidation state: in a salt it's usually smaller, and in an alloy it also counts how the atoms share the space.", "Our own script averages the atoms' charges, and gives any maximum of the density on a bond between two like atoms of a non-metal or metalloid to those atoms.", "Electrons between the atoms, as in an electride, count as an atom's unless the density has a maximum there.", "The remaining notes are on the crystal's structure and ground state.", "r²SCAN can give a metal moments that are too large, or that the real one lacks, and can choose the wrong order."], "structure": {"cell": {"a": 4.974, "c": 7.026}, "sites": [["Mn", "1a", 0, 0, 0], ["Ni", "1b", 0, 0, 0.5], ["Ni", "1d", 0.5, 0.5, 0.5], ["Ni", "2e", 0, 0.5, 0.5], ["Ni", "2f", 0, 0.5, 0], ["Ni", "8r", 0.2504, 0.2504, 0.2557], ["As", "1c", 0.5, 0.5, 0]], "relaxed_in": "r²SCAN", "starting_structure": "a calculated one from the Alexandria database"}, "values": {"mean_charges_e": {"Mn": 0.68, "Ni": -0.03, "As": -0.19}, "charges_of_unlike_sites_e": {"Ni1": 0.03, "Ni2": 0.0, "Ni3": 0.0, "Ni4": -0.08, "Ni5": -0.04}, "mean_basin_volumes_Å3": {"Mn": 10.0, "Ni": 10.7, "As": 13.9}}, "ground_state": {"method": "r²SCAN", "program": "our DFT code", "energy_above_hull_meV_per_atom": 41, "magnetic_order": "ferromagnetic"}, "run_times": {"this_property": ["Our DFT code, r²SCAN single point with Bader charges (16 atoms, 1,210 k-points, spin-polarised): 64 s on 16 vCPUs (AMD EPYC)."]}}